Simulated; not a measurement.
{"formula": "K2AuPuO6", "space_group": "I4/mmm", "property": "magnetic ground state among collinear orders", "method": {"name": "r²SCAN+U (U = 1 eV on Pu)", "program": "dft", "known_error": "Our tests don't give its error for the magnetic order of a compound of Np or Pu, and it can choose the wrong order, or give one to a crystal that really has none."}, "notes": ["The moments are spins alone, and a site's is that within a sphere whose radius is about 0.4 of its atom's shortest bond.", "A label such as O1 counts that element's sites, in the structure's order.", "The values with spin–orbit coupling rest on a further run, with no atom moved and the spins started along c. All the others leave it out. A small change in an actinide's spin doesn't show that the coupling matters little.", "The moments on plutonium are the spins alone, without the orbital moment, which opposes the spin and is usually as large or larger. The real moments on plutonium, and their order, may be quite different, or they may vanish.", "With spin–orbit coupling a gap in r²SCAN+U is usually too narrow, so it needn't be nearer the real one than the gap without."], "caution": "Some of these results are doubtful; see the notes after them.", "structure": {"cell": {"a": 5.729, "c": 9.432}, "sites": [["K", "4d", 0, 0.5, 0.25], ["Au", "2a", 0, 0, 0], ["Pu", "2b", 0, 0, 0.5], ["O", "4e", 0, 0, 0.3061], ["O", "8h", 0.2429, 0.2429, 0]], "relaxed_in": "r²SCAN+U (U = 1 eV on Pu)", "starting_structure": "a calculated one from the Alexandria database"}, "values": {"magnetic_order": "antiferromagnetic", "kind_of_order_is_decided_in_this_method": true, "net_moment_μB_per_formula_unit": 0.0, "site_moments_μB": {"Pu": [1.02, -1.02], "O1": [0.05, -0.05], "O2": [0.03, -0.03]}, "with_spin_orbit": {"sizes_of_spin_moments_μB": {"Pu": 0.95}}, "without_it_on_the_same_k_points": {"sizes_of_spin_moments_μB": {"Pu": 1.02}}, "list_of_orders": [{"order": "the ground state's order (spins opposed in half of the Pu–Pu pairs at 5.73 Å and half at 6.22 Å)", "energy_meV_per_magnetic_atom": -3.0}, {"order": "spins opposed in all of the Pu–Pu pairs at 5.73 Å and half at 6.22 Å", "energy_meV_per_magnetic_atom": -0.6}, {"order": "spins opposed in none of the Pu–Pu pairs at 5.73 Å and all at 6.22 Å", "energy_meV_per_magnetic_atom": -0.6}, {"order": "parallel spins", "energy_meV_per_magnetic_atom": 0}]}, "ground_state": {"method": "r²SCAN+U", "program": "dft", "energy_above_hull_meV_per_atom": 61}, "notes_on_the_results": {"notes": ["By their coarse meshes of k-points, the list's energies can be several meV off.", "Spins are opposed in half of the Pu–Pu pairs at 5.73 Å and in half at 6.22 Å. The spins form alternating (101) layers, 4.9 Å apart.", "This is the lowest state found from five collinear starts. The list's distances and energies, per Pu, are from rougher runs with fewer k-points, on the structure relaxed from parallel spins. With the full k-points, and relaxed only where that promised a gain, this state lies 2.8 meV per Pu below parallel spins. Relaxing this order promised next to no gain, so its structure is the one to which the parallel start relaxed. The list leaves out the state without moments, which lies at +940.", "The electrons with a U may settle in several states, and this is the lowest that a search found in this cell."]}}